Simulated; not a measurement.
{"formula": "AgBiFe2O6(O2)", "space_group": "P1", "property": "surface energy and band edges", "of": {"face": "(0 1 1)", "terminations": ["O, with O at 0.81 Å and Ag at 1.02 Å beneath it as cut", "Bi, with O at 0.28 Å beneath it as cut"]}, "method": {"name": "r²SCAN on a slab", "program": "dft"}, "notes": ["The slab's two sides differ, so its energy and stress are their means, and any pair of numbers is in the order of the terminations.", "The slab is bare and stoichiometric. A learned potential (PET-OMat) chose its cut.", "The values leave out spin–orbit coupling.", "The remaining notes are on the crystal's structure and ground state.", "r²SCAN can choose the wrong magnetic order, or give one to a crystal that really has none."], "caution": "Some of these results are doubtful; see the notes after them.", "structure": {"cell": {"a": 4.949, "b": 5.534, "c": 6.195, "alpha": 66.86, "beta": 77.48, "gamma": 86.31}, "sites": [["Ag", "1a", 0, 0, 0], ["Bi", "1a", 0.6567, 0.1891, 0.4503], ["Fe", "1a", 0.101, 0.6838, 0.5975], ["Fe", "1a", 0.5515, 0.5328, 0.8512], ["O", "1a", 0.0246, -0.0121, 0.3723], ["O", "1a", 0.2505, 0.6357, 0.1509], ["O", "1a", 0.2719, 0.3864, 0.7956], ["O", "1a", 0.3644, 0.6327, 0.3226], ["O", "1a", 0.3889, 0.837, 0.656], ["O", "1a", 0.6238, 0.2442, 0.095], ["O", "1a", 0.8383, 0.7452, 0.8366], ["O", "1a", 0.8449, 0.4851, 0.5931]], "relaxed_in": "r²SCAN", "starting_structure": "a calculated one from the Alexandria database", "slab": {"atoms": 60, "thickness_A": 24.0, "surface_cell": {"a": 4.95, "b": 6.49, "gamma": 98.8}}}, "values": {"mean_surface_energy_J_per_m2": null, "ionisation_energy_eV": null, "electron_affinity_eV": null}, "ground_state": {"method": "r²SCAN", "program": "dft", "energy_above_hull_meV_per_atom": 91, "magnetic_order": "ferrimagnetic"}, "notes_on_the_results": {"notes": ["As cut, the slab has an electric field inside, from a polar cut or from charge that passes between its sides, and it wasn't relaxed. Another termination of this face needn't have one. Such a field tilts a slab's levels, and makes its energy depend on its thickness. So its figures are unreliable, and none is given as a value.", "The cut breaks 3.2 Ag–O (2.30 Å), 3.2 Bi–O (2.45 Å) and 3.2 Fe–O (2.35 Å) bonds per nm², besides 6.3 Bi–O (2.69 to 3.03 Å) and 3.2 Ag–O (2.93 Å) contacts, for the two new faces together.", "In r²SCAN+U (U = 2.5 eV on Fe) the crystal has a gap of 0.27 eV. Here it's relaxed and cut without the U, which our slabs keep only for closed shells, or for magnets with a clear gap. The slab's d or f electrons may still have settled in other orbitals than the crystal's, which isn't checked directly.", "The remaining notes are on the crystal's structure and ground state.", "The crystal's relaxation moved far from the starting structure.", "Started from a learned potential's guess instead, DFT relaxes the crystal into another form, with space group P1 and 12.19 Å³ per atom, which is 6 meV per atom lower, and which the energy above the hull doesn't count.", "Without a U, the gap in r²SCAN of a compound with moments on an open d shell can be several times too narrow."], "on_the_method": {"known_error": "None applies, since it gives no value."}}, "run_times": {"this_property": ["The learned potential PET-OMat, first guess at the structure, which DFT may not use (12 atoms): 11 s on 4 vCPUs (Intel Xeon).", "The learned potential PET-OMat, screening and relaxations of candidate slabs, 5 runs (at most 96 atoms): from 92 s (1 face) to 5.9 min (13 faces) on 16 vCPUs, summing to 15 min.", "r²SCAN single point, 46 runs (spin-polarised): from 12 s (12 atoms, 200 k-points) to 45 min (120 atoms, 40 k-points, cell with vacuum) on 16 vCPUs, summing to 4.6 h.", "r²SCAN relaxation in a fixed cell, 14 runs (spin-polarised, cell with vacuum): from 2.1 min (36 atoms, 16 k-points, 14 steps) to 15 min (120 atoms, 8 k-points, 18 steps) on 16 vCPUs, summing to 86 min.", "r²SCAN relaxation in a fixed cell (120 atoms, 24 k-points, spin-polarised, cell with vacuum, 7 steps): 8.2 min on 32 vCPUs (AMD EPYC).", "r²SCAN single point with band energies, 6 runs (spin-polarised): from 12 s (12 atoms, 140 k-points, bands at 1 k-point) to 31 min (120 atoms, 40 k-points, bands at 17 k-points, cell with vacuum) on 16 vCPUs, summing to 58 min.", "r²SCAN single point with band energies (12 atoms, 48 k-points, bands at 1 k-point, spin-polarised): 28 s on 4 vCPUs (Intel Xeon).", "HSE06 single point with band energies (12 atoms, 48 k-points, bands at 6 k-points, spin-polarised): 29 s on 16 vCPUs (AMD EPYC).", "HSE06 single point, 4 runs (spin-polarised, cell with vacuum): from 2.9 min (36 atoms, 12 k-points) to 24 min (72 atoms, 6 k-points) on 16 vCPUs, summing to 41 min.", "Together these used 132 vCPU-hours.", "These runs were for 9 cuts of its faces together."]}}